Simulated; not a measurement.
{"formula": "Sr3Al2Sn3", "space_group": "Cmcm", "property": "electric field gradients and quadrupole couplings", "method": {"name": "r²SCAN", "program": "dft", "known_error": "In our tests on 74 crystals, 83 quadrupole couplings of various elements lay typically 10% from the measured ones, and within 25% four times in five, though small ones can be far off."}, "notes": ["The gradients are for atoms at rest. Vzz is the tensor's principal value of largest size. A coupling is the size of eQVzz/h, for the isotope's tabulated quadrupole moment Q (Stone, IAEA, INDC(NDS)-0833, 2021). A site's number counts its element's sites in the structure's order.", "Spin–orbit coupling is left out, which can move the gradients at and beside Sn. In our tests it moved some heavy elements' by next to nothing, and Bi's in Bi₂Se₃ by over half."], "caution": "Some of these results are doubtful; see the notes after them.", "structure": {"cell": {"a": 4.772, "b": 12.452, "c": 16.004}, "sites": [["Sr", "4c", 0, 0.1559, 0.25], ["Sr", "8f", 0, 0.4316, 0.1074], ["Al", "8f", 0, 0.2629, 0.5996], ["Sn", "4c", 0, 0.8583, 0.25], ["Sn", "8f", 0, 0.1379, 0.0472]], "relaxed_in": "r²SCAN", "starting_structure": "a calculated one from the Alexandria database"}, "values": {"sites": {"Sr1": {"Vzz_1e21_V_per_m2": -3.32, "asymmetry": 0.97, "isotope": "87Sr", "quadrupole_coupling_size_MHz": 24.5, "highest_NQR_line_MHz": 3.76}, "Sr2": {"Vzz_1e21_V_per_m2": 3.0, "asymmetry": 0.59, "isotope": "87Sr", "quadrupole_coupling_size_MHz": 22.1, "highest_NQR_line_MHz": 3.58}, "Al": {"Vzz_1e21_V_per_m2": -0.53, "asymmetry": 0.91, "Vzz_axis": "along a", "isotope": "27Al", "quadrupole_coupling_size_MHz": 1.89, "highest_NQR_line_MHz": 0.508}, "Sn1": {"Vzz_1e21_V_per_m2": -18.9, "asymmetry": 0.04}, "Sn2": {"Vzz_1e21_V_per_m2": 3.68, "asymmetry": 0.3}}}, "ground_state": {"method": "r²SCAN", "program": "dft", "energy_above_hull_meV_per_atom": 43, "magnetic_order": "none"}, "notes_on_the_results": {"notes": ["By Löwdin's projections, Al's p orbital along the axis of Vzz holds 0.71 electrons, and the two across it 0.70 each on average. These counts move charge from anions to cations, so they compare only between sites with like neighbours, and to about 0.03 electron. In our tests an imbalance of under 0.2 electron followed the gradient poorly.", "At Sr1, Sr2, Sn1 and Sn2, a coarser mesh of k-points may change the gradient by up to a quarter, or by 0.04 × 10²¹ V/m² where it is small.", "Where the asymmetry is near 1, Vzz's sign and axis say little."]}, "run_times": {"this_property": ["r²SCAN single point with electric field gradients, 2 runs (16 atoms): 13 s (192 k-points) and 22 s (450 k-points) on 16 vCPUs (AMD EPYC).", "r²SCAN single point (16 atoms, 192 k-points): 23 s on 16 vCPUs (Intel Xeon).", "Together these used 15 vCPU-minutes."]}}